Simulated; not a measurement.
{"material": "amorphous SiO₂/largely crystalline HfO₂ with an oxide layer of Tb", "family": "dipole layers between amorphous silica and largely crystalline hafnia", "design": {"dopant": "Tb", "codopant": null, "share": 50}, "added_cations_1e14_per_cm2": {"Tb": 7.26}, "method": "Learned potentials made this structure. NEP89 quenched the two films, and PET-MAD relaxed them, and then, with every mass set to 25 u, melted the middle of the stack at 5000 K, held it at 3200 K for 4.5 ps, cooled it to 1400 K in 9 ps and then to 100 K, and relaxed it. r²SCAN in our DFT code at 500 eV (PAW, Γ point, dipole correction) then relaxed it for up to 12 steps, towards 0.12 eV/Å. Atoms tagged 0 stayed where the potentials put them, and those tagged 2 moved as one body. The undoped stacks' and crystalline oxides' values were calculated beforehand in our DFT code, with the same PAW files. A threshold shift is the vacuum step of a blank, which is the same stack with a layer of HfO₂, less this stack's. The learned potential is poor for open 4f shells, so it melted Y in place of Tb, and only the DFT relaxation tells the two apart. There Tb is trivalent, with its 4f electrons held in the core, so their levels are left out of the gap.", "check_against_measurements": "This method missed its check: for six elements, differences between mean shifts were 0.32 V off, where 0.25 was allowed and predicting no change gives 0.44. That supports a large change's direction, and not its size. The other quantities are unchecked. No measured shift was compared for Tb.", "limits": "There is no silicon channel, gate metal or fixed charge, and the layer was put at the interface by hand. The potentials have no explicit long-range electrostatics. PET-MAD's energies favour large dipoles more than r²SCAN's do, so it probably exaggerates differences between layers. The slab's free faces can set its gap. The melt's height is fixed by an assumed volume for each oxide, which the added thickness mostly repeats.", "note": "This is one small glass. Its step scatters from glass to glass by 0.6 to 1.2 V, depending on the layer, so only the mean of many is a prediction. A state's shares are as our DFT code divides it among the atoms, and another division would give other shares.", "caution": "Some of these results are doubtful; see the notes after them.", "zero_of_the_shifts": "The blank only adds HfO₂ to HfO₂, which should shift nothing, yet its vacuum step lies 0.26 ± 0.05 V from that of the stack with no layer, for an unknown cause. So the zero of these shifts is unsure by about that much, and those from the blank were mostly more negative than the measured ones.", "threshold_shift_of_all_cells_V": {"mean": -0.387, "standard_error": 0.08, "cells": 128, "mean_from_the_stack_with_no_layer": -0.123}, "r2SCAN": {"vacuum_step_hafnia_less_silica_eV": -1.623, "slab_gap_eV": 4.105, "highest_filled_state_shares": {"O": 0.95, "Si": 0.04, "Hf": 0.0, "Tb": 0.01}, "lowest_empty_state_shares": {"O": 0.39, "Si": 0.0, "Hf": 0.61, "Tb": 0.0}, "threshold_shift_V": 0.241, "largest_force_left_eV_per_angstrom": 0.097, "dopants": {"Tb": {"effective_coordination_number": 5.59, "oxygen_bond_angstrom": 2.296, "share_of_its_oxygens_on_Si": 0.61, "share_of_its_oxygens_on_Hf": 0.45}}, "Si_O_Si_bridges": 38, "oxygens_on_one_Si": 19, "O_O_bonds": 0}, "structure_from_the_learned_potentials": {"cell_angstrom": [10.5, 10.5, 29.0], "elements": "O O O O O O O O Si O Si O O O Si O Si O O Si O Si O O Si Si Si O O O Si O O O Si O Si O O O Si O O O O O O O O Si Si Si Si O Si O O O O Si O O Si O Si O Si O O O Si Si Hf O O Hf Hf O O O O Hf O O O O O Hf O Hf O O O O Hf O O Hf O Hf O Hf O O O O O O Hf O O O O Hf Hf Hf O Hf O O Hf O O O Hf O Hf O O O Hf Hf O O Hf O Hf O O O Hf O Hf O O O Tb O O Tb Tb Tb O Tb Tb O O O Tb O O O O Tb", "tags": "00101010110110110010100000011110010101010110100010100010111100111010101121212222121221211112112121121212221122221211212211212212212211211112121111111111111111111111", "positions_angstrom": [[5.346, 7.885, 5.379], [6.791, 5.822, 5.78], [5.586, 3.849, 14.384], [0.037, 2.566, 6.595], [5.526, 8.969, 11.67], [3.437, 4.273, 8.014], [7.701, 7.528, 11.887], [1.665, 0.792, 5.627], [3.152, 0.078, 12.895], [5.968, 0.829, 9.944], [1.586, 2.216, 6.389], [7.65, 4.68, 10.103], [9.36, 9.281, 12.789], [2.336, 8.826, 7.125], [7.496, 0.791, 9.434], [1.742, 3.304, 9.875], [7.77, 0.373, 6.228], [4.191, 5.452, 5.755], [10.062, 5.163, 9.47], [1.474, 7.513, 7.602], [5.921, 2.888, 11.755], [8.383, 5.905, 6.049], [7.542, 0.557, 7.823], [5.347, 9.317, 7.575], [9.937, 8.491, 5.839], [5.214, 8.133, 8.69], [2.143, 9.734, 5.764], [1.567, 5.628, 11.1], [3.937, 10.338, 14.293], [3.999, 8.286, 9.728], [8.359, 0.043, 12.285], [5.153, 6.782, 7.775], [8.458, 3.424, 7.914], [2.963, 3.748, 12.272], [2.932, 2.97, 8.829], [4.213, 1.021, 12.03], [5.375, 6.476, 6.178], [7.022, 0.164, 13.113], [8.534, 5.994, 7.674], [2.961, 9.166, 12.069], [9.028, 3.075, 6.416], [4.424, 4.596, 16.834], [10.128, 7.394, 11.022], [8.937, 9.77, 5.929], [4.259, 6.71, 11.872], [9.098, 7.178, 5.302], [3.725, 9.862, 5.323], [1.899, 6.135, 6.822], [7.912, 9.919, 10.702], [8.52, 4.809, 8.785], [6.895, 8.562, 10.963], [2.922, 4.879, 6.583], [5.168, 9.394, 5.947], [10.449, 7.977, 7.294], [8.759, 3.111, 15.051], [0.84, 8.941, 5.06], [6.636, 8.059, 9.468], [8.492, 1.805, 10.059], [9.326, 1.266, 12.54], [1.671, 4.03, 11.32], [6.382, 10.398, 5.514], [2.355, 1.893, 7.775], [4.097, 8.21, 11.38], [4.148, 2.488, 9.746], [4.292, 4.042, 15.321], [8.192, 1.866, 5.72], [5.075, 1.822, 10.882], [2.261, 3.598, 5.791], [1.436, 7.203, 9.163], [8.988, 4.465, 5.565], [9.264, 7.671, 12.352], [0.482, 6.334, 10.141], [3.966, 2.347, 23.515], [9.422, 7.477, 20.081], [2.677, 4.1, 23.885], [5.576, 7.697, 18.284], [1.3, 4.099, 22.415], [0.178, 9.35, 22.118], [7.958, 5.842, 21.924], [7.952, 9.344, 21.924], [1.197, 2.208, 18.121], [3.962, 9.347, 23.516], [9.812, 9.449, 18.724], [5.431, 5.848, 22.117], [5.116, 7.597, 23.936], [9.024, 1.555, 18.312], [2.704, 9.348, 21.932], [5.559, 4.31, 18.511], [1.1, 4.825, 15.786], [2.584, 6.316, 16.306], [6.712, 4.181, 20.265], [7.922, 7.596, 23.876], [7.234, 0.554, 20.266], [1.833, 5.852, 18.164], [1.299, 7.6, 22.417], [9.17, 4.081, 19.578], [2.671, 0.598, 23.886], [2.79, 9.573, 19.803], [1.754, 7.564, 20.181], [3.968, 5.847, 23.513], [3.892, 3.738, 19.529], [6.551, 4.099, 22.41], [5.622, 0.459, 16.252], [10.363, 7.6, 23.94], [5.118, 4.098, 23.937], [2.674, 7.6, 23.888], [8.414, 3.907, 13.708], [9.211, 10.464, 16.249], [9.211, 9.347, 23.508], [2.708, 5.851, 21.931], [0.18, 2.35, 22.119], [5.427, 9.35, 22.12], [1.458, 4.083, 20.25], [9.213, 2.348, 23.508], [7.424, 0.748, 17.037], [0.219, 0.405, 17.592], [5.114, 0.599, 23.939], [2.483, 2.236, 19.672], [7.921, 0.6, 23.873], [10.361, 0.598, 23.937], [0.395, 7.683, 18.576], [7.05, 9.263, 18.037], [7.924, 4.101, 23.886], [6.844, 7.594, 20.179], [6.544, 0.599, 22.407], [7.955, 2.356, 21.924], [8.096, 9.211, 19.807], [0.183, 5.85, 22.124], [10.365, 4.097, 23.939], [1.451, 0.595, 20.367], [1.298, 0.599, 22.415], [9.212, 5.846, 23.51], [1.429, 0.269, 15.991], [0.986, 7.48, 16.281], [6.547, 7.599, 22.407], [4.521, 8.828, 19.421], [2.828, 5.584, 19.887], [3.514, 0.752, 18.788], [1.725, 9.316, 18.128], [2.706, 2.345, 21.933], [8.231, 5.893, 19.669], [5.428, 2.35, 22.119], [7.902, 2.451, 19.755], [4.566, 6.125, 19.146], [6.861, 5.913, 18.126], [4.07, 7.782, 16.784], [10.467, 0.239, 14.336], [3.431, 5.28, 14.63], [1.783, 0.882, 13.192], [0.09, 4.073, 17.898], [8.723, 3.326, 11.619], [9.812, 6.099, 15.586], [8.963, 4.143, 16.304], [3.522, 10.187, 16.502], [4.858, 4.781, 12.485], [0.412, 3.577, 12.213], [6.582, 2.522, 18.191], [7.602, 1.998, 15.42], [5.654, 1.435, 14.208], [10.229, 2.342, 14.95], [9.626, 6.222, 17.91], [3.522, 2.615, 15.2], [9.635, 6.825, 13.621], [1.63, 3.185, 14.15]]}, "structure_after_r2SCAN": {"cell_angstrom": [10.5, 10.5, 29.0], "elements": "O O O O O O O O Si O Si O O O Si O Si O O Si O Si O O Si Si Si O O O Si O O O Si O Si O O O Si O O O O O O O O Si Si Si Si O Si O O O O Si O O Si O Si O Si O O O Si Si Hf O O Hf Hf O O O O Hf O O O O O Hf O Hf O O O O Hf O O Hf O Hf O Hf O O O O O O Hf O O O O Hf Hf Hf O Hf O O Hf O O O Hf O Hf O O O Hf Hf O O Hf O Hf O O O Hf O Hf O O O Tb O O Tb Tb Tb O Tb Tb O O O Tb O O O O Tb", "tags": "00101010110110110010100000011110010101010110100010100010111100111010101121212222121221211112112121121212221122221211212211212212212211211112121111111111111111111111", "positions_angstrom": [[5.346, 7.885, 5.379], [6.791, 5.822, 5.78], [5.841, 3.742, 14.281], [0.037, 2.566, 6.595], [5.516, 8.962, 11.626], [3.437, 4.273, 8.014], [7.7, 7.563, 11.901], [1.665, 0.792, 5.627], [3.259, 0.001, 12.826], [5.983, 0.791, 9.893], [1.586, 2.216, 6.389], [7.678, 4.691, 10.126], [9.483, 9.277, 12.589], [2.336, 8.826, 7.125], [7.52, 0.762, 9.424], [1.735, 3.294, 9.854], [7.77, 0.373, 6.228], [4.191, 5.452, 5.755], [10.085, 5.105, 9.443], [1.474, 7.513, 7.602], [6.001, 2.828, 11.693], [8.383, 5.905, 6.049], [7.542, 0.557, 7.823], [5.347, 9.317, 7.575], [9.937, 8.491, 5.839], [5.214, 8.133, 8.69], [2.143, 9.734, 5.764], [1.591, 5.614, 11.085], [4.087, 10.205, 14.179], [3.976, 8.275, 9.694], [8.489, 0.05, 12.127], [5.153, 6.782, 7.775], [8.458, 3.424, 7.914], [3.069, 3.719, 12.168], [2.932, 2.97, 8.829], [4.284, 0.969, 11.969], [5.375, 6.476, 6.178], [7.136, 0.072, 12.927], [8.534, 5.994, 7.674], [2.964, 9.103, 12.022], [9.028, 3.075, 6.416], [4.628, 4.405, 16.718], [10.092, 7.289, 10.989], [8.937, 9.77, 5.929], [4.289, 6.676, 11.822], [9.098, 7.178, 5.302], [3.725, 9.862, 5.323], [1.899, 6.135, 6.822], [7.968, 9.889, 10.576], [8.52, 4.809, 8.785], [6.904, 8.579, 10.949], [2.922, 4.879, 6.583], [5.168, 9.394, 5.947], [10.449, 7.977, 7.294], [8.984, 2.886, 15.048], [0.84, 8.941, 5.06], [6.628, 8.03, 9.473], [8.494, 1.779, 10.089], [9.433, 1.262, 12.502], [1.736, 4.024, 11.295], [6.382, 10.398, 5.514], [2.355, 1.893, 7.775], [4.109, 8.168, 11.332], [4.162, 2.482, 9.727], [4.534, 3.887, 15.195], [8.192, 1.866, 5.72], [5.115, 1.795, 10.828], [2.261, 3.598, 5.791], [1.43, 7.19, 9.159], [8.988, 4.465, 5.565], [9.278, 7.653, 12.321], [0.494, 6.283, 10.113], [4.286, 2.01, 23.334], [9.7, 7.17, 19.941], [2.997, 3.763, 23.704], [5.837, 7.376, 18.102], [1.621, 3.761, 22.234], [0.498, 9.012, 21.937], [8.278, 5.505, 21.743], [8.273, 9.006, 21.742], [1.502, 1.865, 17.952], [4.283, 9.01, 23.334], [10.056, 9.126, 18.538], [5.752, 5.51, 21.936], [5.437, 7.26, 23.755], [9.31, 1.262, 18.17], [3.025, 9.01, 21.751], [5.842, 4.012, 18.337], [1.295, 4.576, 15.653], [2.764, 6.074, 16.156], [6.984, 3.867, 20.08], [8.243, 7.258, 23.695], [7.507, 0.231, 20.082], [2.098, 5.562, 18.012], [1.62, 7.262, 22.236], [9.453, 3.771, 19.475], [2.992, 0.26, 23.705], [3.077, 9.235, 19.631], [2.049, 7.243, 20.016], [4.288, 5.51, 23.332], [4.177, 3.42, 19.332], [6.872, 3.761, 22.229], [5.857, 0.182, 16.094], [10.683, 7.262, 23.759], [5.439, 3.76, 23.756], [2.995, 7.263, 23.707], [8.752, 3.902, 13.819], [9.415, 10.201, 16.109], [9.531, 9.01, 23.326], [3.028, 5.514, 21.75], [0.501, 2.012, 21.938], [5.747, 9.012, 21.939], [1.756, 3.747, 20.062], [9.533, 2.011, 23.327], [7.637, 0.461, 16.885], [0.468, 0.095, 17.438], [5.434, 0.261, 23.758], [2.794, 1.9, 19.488], [8.241, 0.262, 23.691], [10.682, 0.261, 23.755], [0.652, 7.375, 18.429], [7.307, 8.932, 17.852], [8.244, 3.763, 23.704], [7.126, 7.266, 20.0], [6.864, 0.262, 22.226], [8.275, 2.019, 21.743], [8.355, 8.886, 19.62], [0.504, 5.513, 21.942], [10.686, 3.759, 23.757], [1.758, 0.267, 20.192], [1.618, 0.261, 22.234], [9.533, 5.509, 23.329], [1.638, -0.062, 15.83], [1.147, 7.19, 16.175], [6.867, 7.262, 22.225], [4.815, 8.527, 19.242], [3.12, 5.259, 19.71], [3.813, 0.42, 18.612], [1.988, 9.004, 17.973], [3.026, 2.008, 21.752], [8.515, 5.585, 19.491], [5.749, 2.012, 21.938], [8.182, 2.142, 19.579], [4.87, 5.819, 19.033], [7.129, 5.608, 17.932], [4.296, 7.501, 16.634], [10.612, 0.029, 14.214], [3.657, 5.108, 14.492], [1.906, 0.818, 13.128], [0.391, 3.758, 17.798], [8.831, 3.33, 11.625], [9.919, 5.772, 15.458], [9.161, 3.822, 16.365], [3.756, 9.869, 16.377], [4.968, 4.744, 12.409], [0.515, 3.533, 12.21], [6.846, 2.214, 18.02], [7.808, 1.77, 15.283], [5.804, 1.305, 14.114], [10.439, 2.107, 14.938], [9.87, 5.909, 17.797], [3.777, 2.461, 15.055], [9.642, 6.888, 13.64], [1.817, 2.975, 14.055]]}, "notes_on_the_results": {"known_limit": "Where our DFT code holds a lanthanide's 4f shell in the core, it uses pslibrary's PAW files with an added f projector. That projector was set by agreement with VASP, so a repeat in VASP isn't wholly independent. "}, "run_times": ["melt and quench of 2 cells with the learned potential PET-MAD, 64 runs (164 atoms): 2,140 to 5,360 s each on 4 vCPUs (AMD EPYC, Intel Xeon).", "r²SCAN relaxation in our DFT code, 128 runs (164 atoms): 125 to 1,209 s each on 16 vCPUs (AMD EPYC, Intel Xeon).", "HSE06 single point in our DFT code, 4 runs (164 atoms): 485 to 1,834 s each on 16 vCPUs (AMD EPYC, Intel Xeon)."]}